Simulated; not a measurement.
{"formula": "Zr2Au4Zn3", "space_group": "C2/m", "property": "relaxed structure and formation energy", "method": {"name": "r²SCAN", "program": "our DFT code", "known_error": "On alloys and other crystals with few anions or none in our tests, it missed measured formation enthalpies by 0.05 eV per atom and volumes by 1.5% on average. Its competing phases and elements may have used any of our builds. Put on one zero, their energies agreed within 0.13 meV per atom in nine of ten, but about one magnetic run in fifty ended in another state."}, "notes": ["A learned potential took the relaxation's first steps, and DFT finished it. No distortion of lower symmetry was looked for, except any that an order of spins or orbitals brings, so the crystal may be unstable against one.", "The values with spin–orbit coupling rest on a further run, with no atom moved. All the others leave it out. In our tests on six compounds, our DFT code and VASP differed by 0.01 eV per atom on average in the coupling's effect on the formation energy.", "The hull is built from a list of measured and predicted phases of these elements, in the same method. Most of those were relaxed by a learned potential and then loosely by DFT, which in a few left the potential's cell as it was.", "In our tests the cohesive energies of 22 transition metals missed by 0.4 eV per atom on average, and a compound carries its elements' errors in proportion.", "The states at the Fermi level are averaged over about 0.1 eV.", "A label such as Au1 counts that element's sites, in the structure's order.", "The formation energy is relative to ω-Zr (lower in r²SCAN than its usual form), fcc Au and hcp Zn.", "Our list of phases has no other structure of this formula, so none was compared."], "values": {"formation_energy_eV_per_atom": -0.405, "energy_above_hull_meV_per_atom": 57, "cohesive_energy_eV_per_atom": 3.68, "band_gap_eV": 0.0, "states_at_fermi_level_per_eV_per_atom": 0.41, "unenhanced_sommerfeld_coefficient_mJ_per_K2_per_mol_of_atoms": 0.97, "density_g_per_cm3": 12.27, "volume_Å3_per_atom": 17.54, "magnetic_order": "none", "formation_energy_with_spin_orbit_eV_per_atom": -0.429, "band_gap_with_spin_orbit_eV": 0.0, "states_at_fermi_level_with_spin_orbit_per_eV_per_atom": 0.41, "dimensions_of_bonding": 3, "is_polar": false, "nearest_neighbours_Å": {"Zn–Zn": 2.4, "Au–Zn": 2.61, "Zr–Au": 2.79}, "neighbours": {"Zr": "7 Au at 2.79 to 3.01 Å and 6 Zn at 2.91 to 3.32 Å", "Au1": "6 Zn at 2.61 to 3.05 Å, 1 Au at 2.78 Å and 3 Zr (2 at 2.79 and 1 at 2.96 Å)", "Au2": "4 Zn (1 at 2.69, 2 at 2.75 and 1 at 2.83 Å), 4 Zr (1 at 2.79, 1 at 2.99 and 2 at 3.01 Å) and 3 Au (2 at 3.01 and 1 at 3.12 Å)", "Zn1": "8 Au (4 at 2.75, 2 at 2.83 and 2 at 3.02 Å) and 4 Zr at 3.32 Å", "Zn2": "1 Zn at 2.40 Å, 6 Au at 2.61 to 3.05 Å and 4 Zr (2 at 2.91, 1 at 3.16 and 1 at 3.20 Å)"}, "lowest_mixture_of_other_formulas": [{"formula": "ZrAu2Zn", "space_group": "Fm-3m", "share_of_atoms": 0.622, "formation_energy_eV_per_atom": -0.507, "structure_is_from": "the Materials Project"}, {"formula": "Zr3Au4Zn2", "space_group": "C2/m", "share_of_atoms": 0.2, "formation_energy_eV_per_atom": -0.575, "structure_is_from": "Alexandria"}, {"formula": "AuZn3", "space_group": "Pm-3n", "share_of_atoms": 0.178, "formation_energy_eV_per_atom": -0.18, "structure_is_from": "the Materials Project"}], "energy_above_that_mixture_meV_per_atom": 57}, "structure": {"cell": {"a": 8.248, "b": 4.524, "c": 8.578, "beta": 99.53}, "sites": [["Zr", "4i", 0.302, 0, 0.7558], ["Au", "4i", 0.0573, 0, 0.3565], ["Au", "4i", 0.347, 0, 0.0856], ["Zn", "2a", 0, 0, 0], ["Zn", "4i", 0.3775, 0, 0.4023]], "relaxed_in": "r²SCAN", "before_relaxation": {"source": "a calculated one from the Alexandria database", "space_group": "C2/m", "cell": {"a": 8.352, "b": 4.564, "c": 8.626, "beta": 99.14}, "sites": [["Zr", "4i", 0.3029, 0, 0.7581], ["Au", "4i", 0.052, 0, 0.3526], ["Au", "4i", 0.3471, 0, 0.0894], ["Zn", "2a", 0, 0, 0], ["Zn", "4i", 0.3727, 0, 0.4073]]}}, "notes_on_the_results": {"notes": ["No lower state came from starting with parallel or opposed spins."]}, "run_times": {"relaxation_and_ground_state": ["The learned potential PET-MAD, first guess at the structure, which DFT may not use (9 atoms): 16 s on 4 vCPUs (AMD EPYC).", "Our DFT code, r²SCAN single point, 3 runs (9 atoms): from 8 s (64 k-points, spin-polarised) to 16 s (240 k-points, light settings) on 4 vCPUs (AMD EPYC), summing to 36 s.", "Our DFT code, r²SCAN single point, 9 runs: from 6 s (9 atoms, 240 k-points, spin-polarised, light settings) to 32 s (18 atoms, 120 k-points, spin-polarised, light settings) on 16 vCPUs (AMD EPYC), summing to 2.3 min.", "Our DFT code, r²SCAN relaxation, 2 runs (9 atoms): 19 s (288 k-points, 7 steps) and 35 s (576 k-points, 5 steps) on 16 vCPUs (AMD EPYC).", "Our DFT code, r²SCAN single point with band energies (9 atoms, 300 k-points, bands at 368 k-points): 18 s on 16 vCPUs (AMD EPYC).", "Our DFT code, r²SCAN single point with density of states (9 atoms, 144 k-points, 1,152-point k-mesh for the density of states): 9 s on 16 vCPUs (AMD EPYC).", "Our DFT code, r²SCAN+SOC single point with density of states (9 atoms, 144 k-points, 1,152-point k-mesh for the density of states): 40 s on 16 vCPUs (AMD EPYC).", "Together these used 73 vCPU-minutes."]}}